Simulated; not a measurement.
{"formula": "CsRb2AlSb2", "space_group": "Ibam", "property": "spin–orbit splittings at the band edges", "method": {"name": "r²SCAN with spin–orbit coupling", "program": "dft", "known_error": "In our tests on 11 semiconductors with no atom heavier than tellurium, r²SCAN's split-off energies were typically 5% under the measured ones (in Carrier and Wei, arXiv:cond-mat/0403409), while its gaps are usually too narrow, and its spin splittings have had only one test against measurement (Sakano et al., arXiv:1205.3005)."}, "notes": ["The bands, and so the gap, were made self-consistent with spin–orbit coupling, with no atom moved.", "The crystal has an inversion, which with time reversal keeps every level twofold, so no band's spins are split.", "The remaining notes are on the crystal's structure and ground state.", "Without spin–orbit coupling, a narrow gap in r²SCAN+rVV10 of a compound of Sb, Te, Hg or Tl can be too wide as well as too narrow."], "values": {"r²SCAN_gap_without_the_coupling_eV": 0.9, "r²SCAN_gap_with_the_coupling_eV": 0.9, "valence_top_at": "Γ", "conduction_bottom_at": "Γ", "valence_spin_splitting_meV": 0, "valence_spin_splitting_coefficient_α_eV_Å": 0, "conduction_spin_splitting_meV": 0, "conduction_spin_splitting_coefficient_α_eV_Å": 0}, "structure": {"cell": {"a": 9.149, "b": 15.042, "c": 7.304}, "sites": [["Cs", "4a", 0, 0, 0.25], ["Rb", "8j", 0.1947, 0.3245, 0], ["Al", "4b", 0.5, 0, 0.25], ["Sb", "8j", 0.1691, 0.5914, 0]], "relaxed_in": "r²SCAN+rVV10", "starting_structure": "a calculated one from the Open Quantum Materials Database"}, "ground_state": {"method": "r²SCAN+rVV10", "program": "dft", "energy_above_hull_meV_per_atom": 23, "magnetic_order": "none"}, "notes_on_the_results": {"notes": ["Without the coupling, neither edge is a threefold level that lies clear of the other bands, so no split-off energy is given."]}, "run_times": {"this_property": ["r²SCAN single point, 2 runs (12 atoms): 12 s (24 k-points) and 20 s (75 k-points) on 4 vCPUs (Intel Xeon).", "r²SCAN single point with band energies (12 atoms, 48 k-points, bands at 65 k-points): 18 s on 16 vCPUs (Intel Xeon).", "r²SCAN single point with band energies, 3 runs (12 atoms, 48 k-points): from 22 s (bands at 6 k-points) to 27 s (bands at 15 k-points) on 4 vCPUs (Intel Xeon), summing to 74 s.", "r²SCAN+SOC single point with band energies (12 atoms, 32 k-points, with a search for the band edges over many further k-points): 22 s on 16 vCPUs (Intel Xeon).", "Together these used 18 vCPU-minutes."]}}